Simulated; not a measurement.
{"formula": "Ca2Cu3AgSb4", "space_group": "P-4m2", "property": "plasma frequency and Fermi velocity", "method": {"name": "r²SCAN", "program": "The DFT code and BoltzTraP2 26.3.1", "known_error": "In our tests on 28 metals, its plasma frequencies missed the measured ones by 13% in the median and were mostly too high, most of all in the magnets Fe and FeSn, at 1.7 and 2.6 times the measured."}, "notes": ["BoltzTraP2 interpolated the bands from 594 irreducible k-points. The sums over the Fermi surface are at 300 K, without spin–orbit coupling. The plasma frequency is Drude's, unscreened. All electrons are taken to have one mean free path λ, which isn't calculated. Correlations that make electrons heavier are left out."], "structure": {"cell": {"a": 4.484, "c": 11.134}, "sites": [["Ca", "2g", 0, 0.5, 0.2379], ["Cu", "1a", 0, 0, 0], ["Cu", "2g", 0, 0.5, 0.6318], ["Ag", "1b", 0.5, 0.5, 0], ["Sb", "1c", 0.5, 0.5, 0.5], ["Sb", "1d", 0, 0, 0.5], ["Sb", "2g", 0, 0.5, 0.8569]], "relaxed_in": "r²SCAN", "starting_structure": "a calculated one from the Alexandria database"}, "values": {"plasma_frequency_eV": 4.56, "rms_fermi_velocity_1e5_m_per_s": 8.47, "resistivity_times_mean_free_path_1e-16_ohm_m2": 21.3, "lowest_plasma_frequency_eV": 1.99, "highest_plasma_frequency_eV": 5.4, "resistivity_times_mean_free_path_along_best_axis_1e-16_ohm_m2": 15.5, "resistivity_times_mean_free_path_along_worst_axis_1e-16_ohm_m2": 87.0}, "ground_state": {"method": "r²SCAN", "program": "dft", "energy_above_hull_meV_per_atom": 61, "magnetic_order": "none"}, "notes_on_the_results": {"notes": ["The plasma frequency is 5.40 eV in the ab plane and 1.99 along c, with a root mean square of 4.56. On their own k-mesh, these sums have 0.25 states per eV and atom at the Fermi level.", "The resistivity times λ is 15.5 × 10⁻¹⁶ Ω m² in the ab plane and 87.0 along c, with a harmonic mean of 21.3."]}, "run_times": {"this_property": ["r²SCAN single point with band energies (10 atoms, 196 k-points, bands at 50 k-points): 33 s on 4 vCPUs (Intel Xeon).", "r²SCAN single point with band energies, 6 runs (10 atoms, 196 k-points): from 9 s (bands at 105 k-points) to 52 s (bands at 243 k-points) on 16 vCPUs, summing to 2.8 min.", "BoltzTraP2, band interpolation and Boltzmann transport, 4 runs (10 atoms, 6 bands): from 6 s (50 irreducible k-points) to 9 s (594 irreducible k-points) on 4 vCPUs (AMD EPYC), summing to 30 s.", "Together these used 48 vCPU-minutes."]}}